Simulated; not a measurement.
{"formula": "Sc2AuGa2", "space_group": "P4/mbm", "property": "surface energy and work function", "of": {"face": "(2 0 1)", "termination": "Ga, with Sc at 0.27 Å beneath it as cut"}, "method": {"name": "r²SCAN on a slab", "program": "dft", "known_error": "In our r²SCAN tests, work functions were 0.2 eV too low on average and up to 0.7 (37 faces of 16 crystals), and five elements' mean surface energies within 21% of measurement; compounds' are untested."}, "notes": ["The surface stress is rough: in our test on one face of a metal, it went from 0.8 to 1.9 N/m with the mesh and the thickness.", "The cut breaks 16.9 Sc–Ga (2.80 to 2.91 Å), 11.3 Sc–Au (3.24 Å), 8.4 Sc–Sc (3.18 to 3.50 Å) and 5.6 Au–Ga (2.60 Å) bonds per nm², for the two new faces together.", "The slab is bare and stoichiometric. A learned potential (PET-OMat) chose its cut and starting positions, from which r²SCAN relaxed it. A reconstruction may have been missed, and no other thickness was tried.", "The values leave out spin–orbit coupling."], "structure": {"cell": {"a": 6.65, "c": 4.182}, "sites": [["Sc", "4g", 0.169, 0.669, 0], ["Au", "2b", 0, 0, 0.5], ["Ga", "4h", 0.3672, 0.8672, 0.5]], "relaxed_in": "r²SCAN", "starting_structure": "a calculated one from the Open Quantum Materials Database", "slab": {"atoms": 40, "thickness_A": 10.4, "surface_cell": {"a": 6.65, "b": 10.69, "gamma": 90.0}}}, "values": {"surface_energy_J_per_m2": 1.33, "work_function_eV": 4.2, "tensile_surface_stress_averaged_over_directions_N_per_m": 0.6, "outer_atoms_move_out_from_slab_middle_A": {"Ga": 0.04}}, "ground_state": {"method": "r²SCAN", "program": "dft", "energy_above_hull_meV_per_atom": 2, "magnetic_order": "none"}, "run_times": {"this_property": ["The learned potential PET-OMat, first guess at the structure, which DFT may not use (10 atoms): 8 s on 4 vCPUs (AMD EPYC).", "The learned potential PET-OMat, screening and relaxations of candidate slabs, 3 runs (at most 112 atoms): from 41 s (1 face) to 4.2 min (12 faces) on 16 vCPUs (AMD EPYC), summing to 6.3 min.", "r²SCAN relaxation in a fixed cell, 6 runs (cell with vacuum): from 49 s (40 atoms, 27 k-points, 5 steps) to 4.4 min (60 atoms, 25 k-points, 7 steps) on 16 vCPUs (Intel Xeon), summing to 13 min.", "r²SCAN single point, 12 runs: from 27 s (10 atoms, 1,170 k-points) to 4.8 min (60 atoms, 49 k-points, cell with vacuum) on 16 vCPUs (Intel Xeon), summing to 16 min.", "Together these used 9.3 vCPU-hours.", "These runs were for 6 cuts of its faces together."]}}